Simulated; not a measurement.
{"formula": "Sc5Pb3", "space_group": "P6_3/mcm", "property": "relaxed structure and ground state", "method": {"name": "BLYP", "program": "dft", "in_general": "The crystal is relaxed with density functional theory in a plane-wave PAW code, using BLYP, a GGA functional, with spin. DFT starts from a learned potential's guess (PET-MAD or PET-OMat) where that lies near the starting structure, and from the starting structure too where the guess goes far. A few collinear magnetic orders are tried wherever a moment survives, and the relaxation keeps the starting symmetry unless such an order lowers it. All this is at 0 K, for perfectly ordered crystals, without zero-point energy, spin–orbit coupling, a Hubbard U or long-range dispersion forces."}, "values": {"volume_Å3_per_atom": 25.58, "density_g_per_cm3": 6.87, "formation_energy_eV_per_atom": -0.433, "band_gap_eV": 0.0, "magnetic_order": "none"}, "structure": {"cell": {"a": 8.653, "c": 6.312}, "sites": [["Sc", "4d", "1/3", "2/3", 0], ["Sc", "6g", 0.2336, 0, 0.25], ["Pb", "6g", 0.6081, 0, 0.25]], "relaxed_in": "BLYP", "starting_structure": "a measured one from the Crystallography Open Database", "before_relaxation": {"space_group": "P6_3/mcm", "cell": {"a": 8.467, "c": 6.158}, "sites": [["Sc", "4d", "1/3", "2/3", 0], ["Sc", "6g", 0.24, 0, 0.25], ["Pb", "6g", 0.606, 0, 0.25]]}}, "measured": ["Measured at an unlisted temperature: a = 8.467 Å and c = 6.158 Å (Jeitschko and Parthé, Acta Crystallographica 19, 275, 1965; COD 2310215). The relaxed volume is 7.0% larger. In the measured cell, the relaxed fractional coordinates put every atom within 0.06 Å of its measured place."], "notes_on_the_results": {"notes": ["Relaxed Sc₅Pb₃: space group P6_3/mcm, 16 atoms in the primitive cell, 25.58 Å³ per atom, 6.87 g/cm³", "Neighbours: Sc1 has 6 Pb at 3.10 Å and 8 Sc (2 at 3.16 and 6 at 3.75 Å). Sc2 has 5 Pb (2 at 2.95, 1 at 3.24 and 2 at 3.44 Å) and 10 Sc (2 at 3.50 and 8 at 3.75 Å). Pb has 9 Sc at 2.95 to 3.44 Å. The shortest Pb–Pb distance is 3.67 Å.", "Formation energy: −0.433 eV per atom, from hcp Sc (space group P6_3/mmc) and fcc Pb (space group Fm-3m).", "Magnetism: no moments. No lower state came from starting with parallel or opposed spins.", "Band gap (BLYP): none, so it is a metal. The density of states at the Fermi level, averaged over about 0.1 eV, is 0.76 per eV per atom."]}, "run_times": {"this_calculation": ["The learned potential PET-MAD, first guess at the structure, which DFT may not use (16 atoms): 13 s on 4 vCPUs (AMD EPYC).", "BLYP single point, 9 runs (16 atoms): from 12 s (96 k-points, spin-polarised, light settings) to 41 s (288 k-points) on 4 vCPUs, summing to 3.4 min.", "BLYP single point, 2 runs (32 atoms, 48 k-points, spin-polarised, light settings): 22 to 52 s each on 16 vCPUs.", "BLYP relaxation (16 atoms, 150 k-points, 6 steps): 8 s on 16 vCPUs (AMD EPYC).", "BLYP single point with band energies (16 atoms, 175 k-points, bands at 78 k-points): 10 s on 16 vCPUs (AMD EPYC).", "Together these used 39 vCPU-minutes."]}}